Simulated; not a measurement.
{"formula": "Cs3La2YSe6", "space_group": "C2/m", "property": "Bader charges", "method": {"name": "r²SCAN+rVV10, with Bader's analysis of the density", "program": "our DFT code", "known_error": "In our tests on over 100 crystals, our DFT code's and VASP's mean charges of an element differed by 0.01 e in the median, and by about 0.3 e at most, in perchlorates, where our DFT code's match a calculation with all the electrons."}, "notes": ["A Bader charge is not an oxidation state: in a salt it's usually smaller, and in an alloy it also counts how the atoms share the space.", "Our own script averages the atoms' charges, and gives any maximum of the density on a bond between two like atoms of a non-metal or metalloid to those atoms.", "The remaining notes are on the crystal's structure and ground state.", "The gap in r²SCAN+rVV10 is typically 20 to 30% too narrow, by our tests."], "structure": {"cell": {"a": 7.577, "b": 13.124, "c": 8.695, "beta": 106.9}, "sites": [["Cs", "2a", 0, 0, 0], ["Cs", "4g", 0, 0.3308, 0], ["La", "4h", 0, 0.1665, 0.5], ["Y", "2d", 0, 0.5, 0.5], ["Se", "4i", 0.2425, 0, 0.6919], ["Se", "8j", 0.2243, 0.3392, 0.6906]], "relaxed_in": "r²SCAN+rVV10", "starting_structure": "a calculated one from the Alexandria database"}, "values": {"mean_charges_e": {"Cs": 0.77, "La": 1.86, "Y": 1.98, "Se": -1.34}, "mean_basin_volumes_Å3": {"Cs": 38.4, "La": 22.4, "Y": 15.8, "Se": 39.6}}, "ground_state": {"method": "r²SCAN+rVV10", "program": "our DFT code", "energy_above_hull_meV_per_atom": 6, "magnetic_order": "none"}, "run_times": {"this_property": ["Our DFT code, r²SCAN+rVV10 single point with Bader charges (12 atoms, 100 k-points): 28 s on 16 vCPUs (Intel Xeon)."]}}